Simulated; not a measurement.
{"formula": "Ba2YAlTe5", "space_group": "Cmc2_1", "property": "refractive index and optical absorption", "method": {"name": "r²SCAN+rVV10 by independent particles, moved to HSE06's gap, without excitons, local fields, phonons or spin–orbit coupling", "program": "dft", "known_error": "In our tests on 54 crystals with direct gaps over 1.2 eV, it missed the refractive index measured below the gap by 3% on average, while Abbe numbers were about a quarter too high, and absorption near the edge was often only half the measured."}, "notes": ["If p, d or f levels of Te form a band edge, spin–orbit coupling mixes them, which can brighten a weak or forbidden transition, though not one that parity forbids, and can shrink the spread between polarisations.", "The onsets share the error of HSE06's gap. In our tests on 150 semiconductors to which it gave 1 to 4 eV, HSE06 missed the measured gap by 0.3 eV on average, and was up to about 1 eV too narrow in ionic ones.", "The remaining notes are on the crystal's structure and ground state.", "The gap in r²SCAN+rVV10 is typically 20 to 30% too narrow, by our tests.", "With spin–orbit coupling a gap in r²SCAN+rVV10 is usually too narrow, so it needn't be nearer the real one than the gap without."], "caution": "Some of these results are doubtful; see the notes after them.", "structure": {"cell": {"a": 4.471, "b": 20.104, "c": 14.213}, "sites": [["Ba", "4a", 0, 0.1215, 0], ["Ba", "4a", 0, 0.126, 0.3597], ["Y", "4a", 0, 0.2034, 0.6604], ["Al", "4a", 0, 0.4393, 0.2617], ["Te", "4a", 0, 0.0429, 0.6563], ["Te", "4a", 0, 0.2972, 0.0162], ["Te", "4a", 0, 0.3122, 0.3151], ["Te", "4a", 0, 0.3515, 0.6787], ["Te", "4a", 0, 0.5011, 0.4199]], "relaxed_in": "r²SCAN+rVV10", "starting_structure": "a calculated one from the Alexandria database"}, "values": {"refractive_index_at_long_wavelengths": 2.63, "electronic_permittivity": 6.89, "refractive_index_at_589_nm": 2.93, "refractive_index_at_589_nm_by_polarisation": {"along a": 3.0, "along b": 2.84, "along c": 2.95}, "birefringence_at_long_wavelengths": 0.065, "birefringence_at_589_nm": 0.159, "abbe_number": null, "onset_of_direct_absorption_at_1_per_μm_eV": 1.98, "onset_above_band_gap_eV": 0.26, "onset_of_direct_absorption_at_10_per_μm_eV": 3.16, "direct_absorption_at_589_nm_per_μm": 1.5, "efficiency_of_an_ideal_solar_cell_0.5_μm_thick_by_direct_absorption_percent": 19.6}, "ground_state": {"method": "r²SCAN+rVV10", "program": "dft", "energy_above_hull_meV_per_atom": 0, "magnetic_order": "none"}, "notes_on_the_results": {"notes": ["Every transition is moved up by 0.32 eV, which makes the least direct gap 1.75 eV, as in HSE06. The band gap in HSE06 is 1.71 eV, and without phonons nothing is absorbed between the two.", "The transition across r²SCAN+rVV10's least direct gap, at Γ, is weak: its Kane energy 2|p|²/m is 0.36 eV, as a mean over polarisations (0.00 along a, 1.1 along b and 0.00 along c). The first transition at that point whose mean Kane energy is 1 eV or more lies 0.59 eV higher.", "Some polarisation reaches 1 per μm at 1.93 eV, and at 2.24 eV all of them do, a spread of 0.32 eV. By axis, it is first reached at 2.24 eV along a, 2.15 eV along b and 1.93 eV along c.", "Up to 9 eV, the mean ε₂, smoothed, has a peak of 11 at 5.3 eV.", "Light of 589 nm lies above the direct gap, so the index there is the real part of a complex one, which we haven't tested and which can change fast with the wavelength. The mean index rises by 0.1941 from 656 to 486 nm, for an Abbe number of 9.9, which doesn't count, since the crystal absorbs at or near those wavelengths.", "Sunlight (AM1.5G) offers 22.1 mA/cm² above the band gap of 1.71 eV, of which a film 500 nm thick on a mirror, with no reflection at its front, absorbs 15.2. With only the radiative loss of a perfect absorber with that gap, a film's efficiency would be 19.6%.", "Spin–orbit coupling, which is left out, narrows the least direct gap by 0.26 eV, and may move the onsets by as much. The absorption at 589 nm could then be much stronger."]}, "run_times": {"this_property": ["HSE06 single point with band energies (18 atoms, 24 k-points, bands at 2 k-points): 52 s on 32 vCPUs (AMD EPYC).", "r²SCAN+rVV10 single point with independent-particle optics (18 atoms, 40 k-points, 139 empty bands): 15 min on 16 vCPUs (AMD EPYC).", "r²SCAN+rVV10 single point with independent-particle optics (18 atoms, 40 k-points, 1 k-point for the optics, 61 empty bands): 1.9 min on 4 vCPUs (AMD EPYC).", "Together these used 4.5 vCPU-hours."]}}